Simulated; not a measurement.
{"material": "P6₃/mmc MnAs(10-10) on Fm-3m Au(111)", "family": "joints between two conductors", "design": {"substrate": "Au", "film": "MnAs", "fit": 1}, "method": "One abrupt interface between two stoichiometric slabs in vacuum, at 0 K, with the film strained to the substrate. Indices are on the axes of each space group's standard setting. Each crystal was relaxed beforehand in r²SCAN+rVV10 in VASP. The learned potential PET-MAD ranked its faces and endings, and with D3 chose the arrangement, and but for magnetic metals and some other magnets set the film's thinning and inner displacements and each slab's far face, which DFT holds as they are. r²SCAN+rVV10 in our DFT code (PAW, 480 eV, dipole correction) relaxed up to 6 Å on each side of the interface, and the same atoms of each slab alone, for up to three pairs of endings. The values are those of the pair with the highest work of separation less the cost of its two cuts, which is the potential's less what the bare slabs gain in DFT.", "check_against_measurements": {"summary": "The works were compared with published values for 30 pairs. The 6 pairs of solid elements, whose values rest on estimated surface energies, were 0.27 J/m² off (root mean square), but the 24 of a metal on a carbide, nitride or boride, mostly measured as liquid drops and then raised by 28% (the median by which the solid metals' calculated surface energies exceed their liquids' measured surface tensions), were 1.3 J/m² too high on average, and their differences hardly beat predicting none (1.15 against 1.26 J/m²). The work functions of 41 faces, nearly all of elements, were 0.31 eV off, and 0.11 eV too low on average. Works between other compounds, and the distance, are unchecked. About a fifth of the library was added after this comparison: most of its magnets, ordered alloys and semimetals, every crystal of over 24 atoms, and those with Pr, Nd or a noble gas.", "properties": {"work of separation": {"bar": "missed, with an error in a change of 1.18 J/m², against a bar of 0.45 and 1.44 for predicting no change", "least_change_taken_as_resolved": "1.45 J/m²"}, "contact potential": {"bar": "missed, with an error in a change of 0.41 eV, against a bar of 0.30 and 0.82 for predicting no change", "least_change_taken_as_resolved": "0.45 eV"}}}, "warnings": ["r²SCAN often makes a magnetic metal's moments too large, as it may MnAs's.", "Nothing tests how far the two crystals would react in time, or whether this interface could be grown. Other faces, endings or oxygen contents can give very different values."], "substrate": {"formula": "Au", "space_group": "Fm-3m", "lattice_lengths_A": [4.112, 4.112, 4.112], "face": "(111)", "cells_in_the_ending": 1, "outer_planes_before_relaxing": "Au, Au at 2.4 Å", "bare_work_function_eV": 5.27}, "film": {"formula": "MnAs", "space_group": "P6_3/mmc", "lattice_lengths_A": [3.736, 3.736, 5.686], "face": "(10-10)", "cells_in_the_ending": 1, "outer_planes_before_relaxing": "As, Mn₂ at 1.1 Å, As at 2.2 Å", "on_the_relaxed_bare_face": "each element's outermost atom lies at a depth of 0.0 Å for As and 1.1 Å for Mn", "note": "The lattice lengths are the unstrained crystal's, and the bare levels the strained film's.", "bare_work_function_eV": 4.89}, "fit": "4 cells of MnAs(10-10) on 12 of Au(111), with [0001] along [10-1], in 87.8 Å² and 124 atoms; the film is strained by +2.3% and +1.1% in the plane and −1.8% along its normal", "values": {"work_of_separation_J_per_m2": 1.59, "shortest_distance_across_A": 2.46, "contact_potential_eV": -0.38}, "standard_errors": {}, "definitions": {"work_of_separation_J_per_m2": "The energy to part the interface into two relaxed slabs, with the film still strained.", "shortest_distance_across_A": "The shortest distance between an atom of the substrate and one of the film.", "contact_potential_eV": "The film's work function less the substrate's, on the bare faces that join."}, "search": ["the learned potential PET-MAD, with D3's dispersion, relaxed 32 placings, and has a work of separation of 1.94 J/m² for this one", "MnAs ends, before relaxing and in one cell of its face, in As, Mn₂ at 1.1 Å, As at 2.2 Å", "the potential has no spin, and was given V in place of Mn", "in the search, magnetic MnAs kept its bulk's structure throughout"], "other_endings": [], "bonding": "shortest distance across 2.46 Å (As–Au, the film's atom first); contacts within 1.17 times their covalent radii and 0.7 Å of both atoms' shortest: As–Au 11.4 per nm² at 2.46–2.98 Å, Mn–Au 13.7 per nm² at 2.75–3.20 Å", "magnetism": ["bulk MnAs is ferromagnetic, with 3.8 µB on Mn and 3.6 µB for each formula unit, which came lowest from 6 collinear starts in VASP's r²SCAN before it was relaxed, by 61 meV for each magnetic atom; longer and non-collinear orders weren't tried, and the real crystal's may differ", "in our DFT code's spheres, which differ from VASP's, its magnetic atoms nearest the interface have 3.7 to 3.8 µB on Mn, against 3.9 µB on Mn at the bare face; inside the slab they have 3.7 µB on Mn", "with spins started as in the bulk, the joined cell has 120.2 µB, and its parts 120.0"], "moments_of_the_structures_atoms_bohr_magnetons": [0.0, 0.0, 0.0, 0.0, 0.02, 0.0, 0.0, 0.0, 0.0, 0.0, 0.0, -0.0, 0.0, 0.0, -0.0, 0.0, 0.0, 0.0, 0.0, -0.0, 0.0, 0.0, 0.0, 0.0, 0.02, 0.0, 0.0, 0.0, 0.0, -0.0, -0.0, -0.0, 0.0, 0.01, -0.0, 0.0, 0.0, 0.0, 0.0, 0.03, 0.0, 0.0, 0.0, -0.0, 0.02, 0.0, 0.0, 0.0, 0.0, 0.0, 0.0, -0.0, 0.0, 0.01, 0.0, 0.0, 0.0, 0.0, -0.0, 0.02, -0.27, 3.91, 3.91, -0.16, -0.18, 3.73, 3.73, -0.17, -0.16, 3.79, 3.8, -0.18, -0.17, 3.83, 3.78, -0.1, -0.27, 3.91, 3.91, -0.16, -0.18, 3.73, 3.73, -0.17, -0.16, 3.75, 3.75, -0.18, -0.15, 3.84, 3.82, -0.1, -0.27, 3.91, 3.92, -0.16, -0.18, 3.73, 3.73, -0.16, -0.16, 3.7, 3.71, -0.17, -0.14, 3.71, 3.7, -0.11, -0.27, 3.91, 3.91, -0.16, -0.18, 3.73, 3.73, -0.17, -0.16, 3.74, 3.73, -0.18, -0.15, 3.68, 3.75, -0.1], "structure": {"cell_A": [[-5.815, 0.0, 0.0], [0.0, -15.107, 0.0], [0.0, 0.0, 38.4]], "symbols": "Au Au Au Au Au Au Au Au Au Au Au Au Au Au Au Au Au Au Au Au Au Au Au Au Au Au Au Au Au Au Au Au Au Au Au Au Au Au Au Au Au Au Au Au Au Au Au Au Au Au Au Au Au Au Au Au Au Au Au Au As Mn Mn As As Mn Mn As As Mn Mn As As Mn Mn As As Mn Mn As As Mn Mn As As Mn Mn As As Mn Mn As As Mn Mn As As Mn Mn As As Mn Mn As As Mn Mn As As Mn Mn As As Mn Mn As As Mn Mn As As Mn Mn As", "substrate_atoms": 60, "positions_from_the_learned_potential_A": [[-4.36, -10.91, 7.61], [-4.36, -12.59, 10.04], [-2.91, -11.75, 12.41], [-4.36, -10.94, 14.89], [-4.51, -12.5, 17.53], [-1.45, -10.91, 7.61], [-1.45, -12.59, 10.04], [0.0, -11.75, 12.41], [-1.35, -10.93, 14.79], [-1.4, -12.69, 17.16], [-2.91, -8.4, 7.61], [-2.91, -10.08, 10.04], [-1.45, -9.23, 12.41], [-2.83, -8.4, 14.74], [-2.74, -10.04, 17.0], [-4.36, -5.88, 7.61], [-4.36, -7.56, 10.04], [-2.91, -6.71, 12.41], [-4.38, -5.84, 14.79], [-4.17, -7.51, 17.12], [-5.81, -8.4, 7.61], [-5.81, -10.08, 10.04], [-4.36, -9.23, 12.41], [-5.71, -8.43, 14.8], [-5.53, -9.86, 17.97], [-1.45, -5.88, 7.61], [-1.45, -7.56, 10.04], [0.0, -6.71, 12.41], [-1.4, -5.83, 14.78], [-1.17, -7.51, 17.04], [-2.91, -3.36, 7.61], [-2.91, -5.04, 10.04], [-1.45, -4.2, 12.41], [-2.95, -3.28, 14.75], [-2.92, -4.94, 16.96], [-4.36, -0.84, 7.61], [-4.36, -2.52, 10.04], [-2.91, -1.68, 12.41], [-4.51, -0.89, 14.7], [-4.78, -2.47, 17.69], [-5.81, -3.36, 7.61], [-5.81, -5.04, 10.04], [-4.36, -4.2, 12.41], [-0.02, -3.36, 14.99], [-5.59, -5.19, 17.98], [-1.45, -0.84, 7.61], [-1.45, -2.52, 10.04], [0.0, -1.68, 12.41], [-1.49, -0.78, 14.83], [-1.63, -2.32, 17.13], [-2.91, -13.43, 7.61], [-2.91, -0.0, 10.04], [-1.45, -14.27, 12.41], [-2.9, -13.37, 14.77], [-3.34, -15.09, 16.86], [-5.81, -13.43, 7.61], [-5.81, -0.0, 10.04], [-4.36, -14.27, 12.41], [-5.77, -13.45, 14.9], [-5.73, -14.98, 18.39], [-5.43, -5.66, 30.79], [-3.97, -7.55, 29.73], [-1.07, -7.55, 29.73], [-2.52, -9.44, 28.67], [-5.43, -7.55, 27.61], [-3.97, -5.66, 26.55], [-1.07, -5.66, 26.55], [-2.52, -7.55, 25.49], [-5.43, -5.66, 24.44], [-3.97, -7.55, 23.38], [-1.07, -7.55, 23.38], [-2.52, -9.44, 22.32], [-5.43, -7.55, 21.26], [-3.97, -5.66, 20.2], [-1.07, -5.66, 20.2], [-2.52, -7.55, 19.14], [-5.43, -9.44, 30.79], [-3.97, -11.33, 29.73], [-1.07, -11.33, 29.73], [-2.52, -13.21, 28.67], [-5.43, -11.33, 27.61], [-3.97, -9.44, 26.55], [-1.07, -9.44, 26.55], [-2.52, -11.33, 25.49], [-5.43, -9.44, 24.44], [-3.97, -11.33, 23.38], [-1.07, -11.33, 23.38], [-2.52, -13.21, 22.32], [-5.43, -11.33, 21.26], [-3.97, -9.44, 20.2], [-1.07, -9.44, 20.2], [-2.52, -11.33, 19.14], [-5.43, -13.21, 30.79], [-3.97, -15.1, 29.73], [-1.07, -15.1, 29.73], [-2.52, -1.88, 28.67], [-5.43, -15.1, 27.61], [-3.97, -13.21, 26.55], [-1.07, -13.21, 26.55], [-2.52, -15.1, 25.49], [-5.43, -13.21, 24.44], [-3.97, -15.1, 23.38], [-1.07, -15.1, 23.38], [-2.52, -1.88, 22.32], [-5.43, -15.1, 21.26], [-3.97, -13.21, 20.2], [-1.07, -13.21, 20.2], [-2.52, -15.1, 19.14], [-5.43, -1.88, 30.79], [-3.97, -3.77, 29.73], [-1.07, -3.77, 29.73], [-2.52, -5.66, 28.67], [-5.43, -3.77, 27.61], [-3.97, -1.88, 26.55], [-1.07, -1.88, 26.55], [-2.52, -3.77, 25.49], [-5.43, -1.88, 24.44], [-3.97, -3.77, 23.38], [-1.07, -3.77, 23.38], [-2.52, -5.66, 22.32], [-5.43, -3.77, 21.26], [-3.97, -1.88, 20.2], [-1.07, -1.88, 20.2], [-2.52, -3.77, 19.14]], "relaxed_positions_A": [[-4.36, -10.91, 7.61], [-4.36, -12.59, 10.04], [-2.91, -11.75, 12.41], [-4.37, -10.95, 14.82], [-4.43, -12.58, 17.36], [-1.45, -10.91, 7.61], [-1.45, -12.59, 10.04], [0.0, -11.75, 12.41], [-1.39, -10.92, 14.75], [-1.36, -12.59, 17.08], [-2.91, -8.4, 7.61], [-2.91, -10.08, 10.04], [-1.45, -9.23, 12.41], [-2.86, -8.38, 14.73], [-2.81, -10.03, 17.0], [-4.36, -5.88, 7.61], [-4.36, -7.56, 10.04], [-2.91, -6.71, 12.41], [-4.39, -5.88, 14.77], [-4.26, -7.52, 17.17], [-5.81, -8.4, 7.61], [-5.81, -10.08, 10.04], [-4.36, -9.23, 12.41], [-5.75, -8.43, 14.79], [-5.65, -9.98, 17.57], [-1.45, -5.88, 7.61], [-1.45, -7.56, 10.04], [0.0, -6.71, 12.41], [-1.43, -5.85, 14.76], [-1.26, -7.54, 17.06], [-2.91, -3.36, 7.61], [-2.91, -5.04, 10.04], [-1.45, -4.2, 12.41], [-2.93, -3.31, 14.74], [-2.95, -4.97, 16.98], [-4.36, -0.84, 7.61], [-4.36, -2.52, 10.04], [-2.91, -1.68, 12.41], [-4.46, -0.9, 14.71], [-4.65, -2.46, 17.52], [-5.81, -3.36, 7.61], [-5.81, -5.04, 10.04], [-4.36, -4.2, 12.41], [0.01, -3.4, 14.9], [-5.75, -5.11, 17.59], [-1.45, -0.84, 7.61], [-1.45, -2.52, 10.04], [0.0, -1.68, 12.41], [-1.48, -0.8, 14.79], [-1.55, -2.39, 17.08], [-2.91, -13.43, 7.61], [-2.91, -0.0, 10.04], [-1.45, -14.27, 12.41], [-2.9, -13.4, 14.76], [-3.26, -15.14, 16.94], [-5.81, -13.43, 7.61], [-5.81, -0.0, 10.04], [-4.36, -14.27, 12.41], [-5.77, -13.48, 14.85], [-5.95, -15.01, 17.83], [-5.44, -5.71, 30.62], [-3.99, -7.6, 29.56], [-1.08, -7.6, 29.56], [-2.53, -9.49, 28.5], [-5.44, -7.6, 27.44], [-3.99, -5.71, 26.38], [-1.08, -5.71, 26.38], [-2.53, -7.6, 25.33], [-5.44, -5.71, 24.27], [-4.01, -7.61, 23.17], [-1.09, -7.6, 23.17], [-2.57, -9.5, 22.13], [-5.47, -7.6, 20.98], [-4.09, -5.65, 19.88], [-1.11, -5.68, 20.02], [-2.61, -7.59, 19.18], [-5.44, -9.49, 30.62], [-3.99, -11.38, 29.56], [-1.08, -11.38, 29.56], [-2.53, -13.27, 28.5], [-5.44, -11.38, 27.44], [-3.99, -9.49, 26.38], [-1.08, -9.49, 26.38], [-2.53, -11.38, 25.33], [-5.44, -9.49, 24.27], [-4.0, -11.38, 23.2], [-1.08, -11.36, 23.2], [-2.52, -13.26, 22.2], [-5.46, -11.39, 21.02], [-4.08, -9.54, 19.89], [-1.12, -9.52, 19.98], [-2.56, -11.49, 19.11], [-5.44, -13.27, 30.62], [-3.99, -15.16, 29.56], [-1.08, -15.16, 29.56], [-2.53, -1.94, 28.5], [-5.44, -15.16, 27.44], [-3.99, -13.27, 26.38], [-1.08, -13.27, 26.38], [-2.53, -15.16, 25.33], [-5.44, -13.27, 24.27], [-3.97, -15.17, 23.23], [-1.06, -15.15, 23.22], [-2.48, -1.95, 22.21], [-5.4, -15.16, 21.09], [-4.0, -13.3, 20.07], [-1.04, -13.29, 20.07], [-2.46, -15.16, 19.26], [-5.44, -1.94, 30.62], [-3.99, -3.83, 29.56], [-1.08, -3.83, 29.56], [-2.53, -5.71, 28.5], [-5.44, -3.83, 27.44], [-3.99, -1.94, 26.38], [-1.08, -1.94, 26.38], [-2.53, -3.83, 25.33], [-5.44, -1.94, 24.27], [-3.99, -3.82, 23.21], [-1.08, -3.86, 23.21], [-2.58, -5.7, 22.14], [-5.44, -3.82, 21.05], [-3.94, -1.93, 20.13], [-0.97, -1.92, 19.98], [-2.51, -3.74, 19.14]], "largest_force_eV_per_A": 0.064}, "run_times": ["structure search with the learned potential PET-MAD and D3 (124 atoms): 131 s on 16 vCPUs (AMD EPYC).", "r²SCAN+rVV10 relaxation of a slab in our DFT code, 4 runs (60 to 124 atoms): 182 to 3,935 s each on 16 vCPUs (AMD EPYC, Intel Xeon).", "r²SCAN+rVV10 single point of a slab in our DFT code (124 atoms): 209 s on 60 vCPUs (AMD EPYC).", "r²SCAN+rVV10 single point of a slab in our DFT code, 2 runs (60 to 64 atoms): 95 to 172 s each on 16 vCPUs (AMD EPYC, Intel Xeon)."]}